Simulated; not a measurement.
{"formula": "BaSrAuGe3", "space_group": "Fmmm", "property": "orbital make-up of the electronic states", "method": {"name": "r²SCAN, with Löwdin's projections of the states", "program": "our DFT code", "known_error": "In our tests on 61 crystals, our DFT code and VASP agreed within 0.05 eV on a centre and 1 point on a share nine times in ten, but another choice of orbitals often changes a share by 10 to 60% of itself, and typically moves a centre by 0.1 eV, or by 0.3 for an early metal's d and 0.7 for a metal's p."}, "notes": ["Our DFT code projects the states on free atoms' orbitals, made orthogonal by Löwdin's method, and our own script averages over energy, so counts and shares are approximate.", "A shell's centre is the mean energy of the middle 80% of its filled states, over all its element's atoms, and its marks are the means around their 10% and 90% points. Its count includes its share of the bonds, so a formally empty shell has one too.", "Energies are from the Fermi level, and states are counted down to −12 eV, or −17 for Ba 5p, Ge 4s and Ge 4p. A shell may have gaps between its marks, so its centre is a mean and needn't be a level. Weight in a distant band can pull a mark far out, and the centre too.", "Densities of states are of both spins, and are converged to about 5%, except beside narrow peaks and in dips. Those at the Fermi level are averaged over about 0.1 eV, so beside a steep edge they take in its tail.", "The rest of the states lies in shells that aren't named, such as most elements' outer s, or in no orbital, as between the atoms. Most metals' empty p shells aren't projected on, so their neighbours' counts and shares take in part of that weight.", "The empty d shells of Ba and Sr are projected on for the shares, and not for the counts.", "The d shells of Ba and Sr are wide enough to take in part of the neighbours' states, so their weight at the Fermi level can be too high.", "These states are calculated without spin–orbit coupling, which would split Au 5d and Ba 5p."], "structure": {"cell": {"a": 8.753, "b": 9.65, "c": 15.089}, "sites": [["Ba", "8h", 0, 0.2479, 0], ["Sr", "8f", 0.25, 0.25, 0.25], ["Au", "8i", 0, 0, 0.3313], ["Ge", "8i", 0, 0, 0.1655], ["Ge", "16n", 0.2487, 0, 0.0838]], "relaxed_in": "r²SCAN", "starting_structure": "a calculated one from the Open Quantum Materials Database"}, "values": {"filled_shells": {"Ba 5p": {"electrons_per_atom": 6.0, "centre_eV": -13.6, "lower_mark_eV": -13.8, "upper_mark_eV": -12.6}, "Au 5d": {"electrons_per_atom": 9.7, "centre_eV": -5.07, "lower_mark_eV": -6.0, "upper_mark_eV": -4.0}, "Ge 4s": {"electrons_per_atom": 1.5, "centre_eV": -8.72, "lower_mark_eV": -10.8, "upper_mark_eV": -3.6}, "Ge 4p": {"electrons_per_atom": 3.4, "centre_eV": -2.76, "lower_mark_eV": -7.3, "upper_mark_eV": -0.7}}, "states_at_the_fermi_level_per_eV_per_atom": 0.15, "mean_states_per_eV_per_atom_in_ranges_from_the_fermi_level": {"−1.5 to 0 eV": 0.38, "−0.3 to 0 eV": 0.25, "0 to 0.3 eV": 0.15, "0 to 1.5 eV": 0.37}, "shares_at_the_fermi_level_percent": {"Ge 4p": 47, "Sr 4d": 21, "Ba 5d": 19, "Au 5d": 3, "Ge 4s": 2, "the rest": 9}, "states_at_the_fermi_level_per_eV_per_atom_of_its_element": {"Ba 5d": 0.16, "Sr 4d": 0.18, "Au 5d": 0.028, "Ge 4s": 0.006, "Ge 4p": 0.14}}, "ground_state": {"method": "r²SCAN", "program": "our DFT code", "energy_above_hull_meV_per_atom": 3, "magnetic_order": "none"}, "notes_on_the_results": {"notes": ["Within 1.5 eV of the Fermi level the density of states, per eV and atom and averaged over about 0.1 eV, is highest (0.83) at the lower end of that range. Within 1.5 eV of the Fermi level it is lowest (0.13) at +0.05 eV."]}, "run_times": {"this_property": ["Our DFT code, r²SCAN single point with density of states, 2 runs (12 atoms, 6×6×6 k-mesh, 11×11×11 k-mesh for the density of states): 43 to 72 s each on 16 vCPUs.", "Of these, the runs added for the analysis of the shells (methods run: r²SCAN) used 11 vCPU-minutes.", "Of these, the runs added for the analysis of the Fermi level (methods run: r²SCAN) used 19 vCPU-minutes.", "A calculation may also rest on runs that weren't added for it."]}}